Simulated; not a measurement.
{"formula": "CaRuCu", "space_group": "Imma", "property": "Mössbauer parameters", "of": {"nucleus": "99Ru"}, "method": {"name": "r²SCAN", "program": "dft", "known_error": "In our tests its isomer shifts missed 11 measured ones by 0.06 mm/s on average, of a range of 1.9."}, "notes": ["The parameters are for atoms at rest. Velocities are for the γ ray of 89.4 keV. The coupling is eQVzz, for the excited level's tabulated quadrupole moment Q of +231 mb (Stone, IAEA, INDC(NDS)-0833, 2021).", "The isomer shift is against Ru metal, from the density at the nucleus by a straight line that is fitted to the measured shifts of 11 sites. Four of those are complex ions, which we calculated in salts of our own choice. We haven't compared this nucleus's calculated couplings with measured ones."], "structure": {"cell": {"a": 4.948, "b": 5.373, "c": 7.721}, "sites": [["Ca", "4e", 0, 0.25, 0.6184], ["Ru", "4c", 0.25, 0.25, 0.25], ["Cu", "4a", 0, 0, 0]], "relaxed_in": "r²SCAN", "starting_structure": "a calculated one from the Alexandria database"}, "values": {"sites": {"Ru": {"isomer_shift_mm_per_s": 0.1, "quadrupole_coupling_mm_per_s": 1.25, "Vzz_1e21_V_per_m2": 16.1, "asymmetry": 0.07, "Vzz_axis": "at 13° to its shortest bond (to Ru)"}}}, "ground_state": {"method": "r²SCAN", "program": "dft", "energy_above_hull_meV_per_atom": 4, "magnetic_order": "none"}, "notes_on_the_results": {"notes": ["By Löwdin's projections, Ru's d orbitals hold 7.54 electrons, and dxy + dx²−y² − (dxz + dyz)/2 − dz² is +0.45, with z along the axis of Vzz. These counts move charge from anions to cations, so they compare only between sites with like neighbours, and to about 0.03 electron. A positive imbalance makes Vzz more positive, but uneven p orbitals, which aren't counted, often outweigh it."]}, "run_times": {"this_property": ["r²SCAN single point with electric field gradients, 2 runs (6 atoms): 17 s (1,944 k-points) and 38 s (3,888 k-points) on 16 vCPUs (Intel Xeon).", "r²SCAN single point (6 atoms, 10×10×10 k-mesh): 57 s on 4 vCPUs (Intel Xeon).", "Together these used 18 vCPU-minutes."]}}